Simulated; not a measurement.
{"formula": "Ba3Sr2Al5Sn", "space_group": "P-6m2", "property": "electric field gradients and quadrupole couplings", "method": {"name": "r²SCAN", "program": "dft", "known_error": "In our tests on 74 crystals, 83 quadrupole couplings of various elements lay typically 10% from the measured ones, and within 25% four times in five, though small ones can be far off."}, "notes": ["The gradients are for atoms at rest. Vzz is the tensor's principal value of largest size. A coupling is the size of eQVzz/h, for the isotope's tabulated quadrupole moment Q (Stone, IAEA, INDC(NDS)-0833, 2021). A site's number counts its element's sites in the structure's order.", "Spin–orbit coupling is left out, which can move the gradients at and beside Sn. In our tests it moved some heavy elements' by next to nothing, and Bi's in Bi₂Se₃ by over half."], "caution": "Some of these results are doubtful; see the notes after them.", "values": {"sites": {"Ba1": {"Vzz_1e21_V_per_m2": -3.68, "asymmetry": 0.0, "isotope": "137Ba", "quadrupole_coupling_size_MHz": 21.0, "highest_NQR_line_MHz": 10.5}, "Ba2": {"Vzz_1e21_V_per_m2": 0.55, "asymmetry": 0.0, "isotope": "137Ba", "quadrupole_coupling_size_MHz": 3.15, "highest_NQR_line_MHz": 1.57}, "Sr": {"Vzz_1e21_V_per_m2": -1.79, "asymmetry": 0.0, "isotope": "87Sr", "quadrupole_coupling_size_MHz": 13.2, "highest_NQR_line_MHz": 2.2}, "Al1": {"Vzz_1e21_V_per_m2": -0.72, "asymmetry": 0.0, "Vzz_axis": "along c", "isotope": "27Al", "quadrupole_coupling_size_MHz": 2.56, "highest_NQR_line_MHz": 0.768}, "Al2": {"Vzz_1e21_V_per_m2": -0.81, "asymmetry": 0.92, "Vzz_axis": "along c", "isotope": "27Al", "quadrupole_coupling_size_MHz": 2.87, "highest_NQR_line_MHz": 0.769}, "Sn": {"Vzz_1e21_V_per_m2": -0.18, "asymmetry": 0.0}}}, "structure": {"cell": {"a": 6.005, "c": 11.06}, "sites": [["Ba", "1a", 0, 0, 0], ["Ba", "2h", "1/3", "2/3", 0.3274], ["Sr", "2i", "2/3", "1/3", 0.1986], ["Al", "2g", 0, 0, 0.3194], ["Al", "3k", 0.8231, 0.1769, 0.5], ["Sn", "1c", "1/3", "2/3", 0]], "relaxed_in": "r²SCAN", "starting_structure": "a calculated one from the Open Quantum Materials Database"}, "ground_state": {"method": "r²SCAN", "program": "dft", "energy_above_hull_meV_per_atom": 45, "magnetic_order": "none"}, "notes_on_the_results": {"notes": ["At Al1, a coarser mesh of k-points changes the gradient by 9%.", "At Al2, a coarser mesh of k-points changes the gradient by 5%.", "By Löwdin's projections, Al1's p orbital along the axis of Vzz holds 0.78 electrons, and the two across it 0.73 each on average; Al2's p orbital along the axis of Vzz holds 0.77 electrons, and the two across it 0.70 each on average. These counts move charge from anions to cations, so they compare only between sites with like neighbours, and to about 0.03 electron. In our tests an imbalance of under 0.2 electron followed the gradient poorly.", "At Ba1, Ba2, Sr and Sn, a coarser mesh of k-points may change the gradient by up to a quarter, or by 0.04 × 10²¹ V/m² where it is small.", "Where the asymmetry is near 1, Vzz's sign and axis say little."]}, "run_times": {"this_property": ["r²SCAN single point with electric field gradients (11 atoms, 726 k-points): 7 s on 16 vCPUs (AMD EPYC).", "r²SCAN single point with electric field gradients (11 atoms, 320 k-points): 15 s on 4 vCPUs (AMD EPYC).", "r²SCAN single point (11 atoms, 320 k-points): 16 s on 4 vCPUs (AMD EPYC).", "Together these used 3.9 vCPU-minutes."]}}